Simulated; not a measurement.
{"formula": "YSc3(BO3)4", "space_group": "P-1", "property": "surface energy and band edges", "of": {"face": "(1 -1 2)", "termination": "3 O, with O at 0.11 Å beneath it as cut"}, "method": {"name": "r²SCAN on a slab, with HSE06 for the band edges that are marked so", "program": "dft", "known_error": "In our tests on ten faces, ionisation energies were on average 0.4 eV off in HSE06 and 0.8 in r²SCAN, and up to 1.1 and 1.7 too low (MgO), and seven faces' affinities 0.3 and 0.4 eV off on average, and up to 0.9 and 1.2; the surface energy is untested."}, "notes": ["The band edges are the crystal's own, and leave out the face's states in the gap.", "The cut breaks 8.2 Sc–O (2.10 to 2.16 Å) and 2.7 Y–O (2.26 Å) bonds per nm², for the two new faces together.", "The slab is bare and stoichiometric. A learned potential (PET-OMat) chose its cut and starting positions, from which r²SCAN relaxed it, with its middle held. A reconstruction may have been missed.", "The remaining notes are on the crystal's structure and ground state.", "The gap in r²SCAN is typically 20 to 30% too narrow, by our tests."], "values": {"surface_energy_J_per_m2": 0.92, "ionisation_energy_eV": 7.27, "electron_affinity_eV": 2.5, "ionisation_energy_hse06_eV": 8.12, "electron_affinity_hse06_eV": 1.86, "gap_at_face_eV": 4.28, "filled_surface_states_above_valence_top_eV": 0.5, "tensile_surface_stress_averaged_over_directions_N_per_m": 1.5, "outer_atoms_move_out_from_slab_middle_A": {"O": -0.12}}, "structure": {"cell": {"a": 4.812, "b": 5.901, "c": 7.639, "alpha": 105.11, "beta": 90.13, "gamma": 90.04}, "sites": [["Y", "1a", 0, 0, 0], ["Sc", "1b", 0, 0, 0.5], ["Sc", "1e", 0.5, 0.5, 0], ["Sc", "1h", 0.5, 0.5, 0.5], ["B", "2i", 0.0025, 0.4933, 0.7461], ["B", "2i", 0.4973, 0.9966, 0.2588], ["O", "2i", 0.1436, 0.3534, 0.6007], ["O", "2i", 0.1512, 0.6267, 0.8909], ["O", "2i", 0.2124, 0.997, 0.2637], ["O", "2i", 0.2847, 0.4955, 0.2509], ["O", "2i", 0.3513, 0.8536, 0.6061], ["O", "2i", 0.3721, 0.1506, 0.8874]], "relaxed_in": "r²SCAN", "starting_structure": "a guess, made by putting other elements into another crystal's structure, and relaxing or resizing it with learned potentials", "slab": {"atoms": 120, "thickness_A": 17.1, "surface_cell": {"a": 7.61, "b": 9.65, "gamma": 90.1}}}, "ground_state": {"method": "r²SCAN", "program": "dft", "energy_above_hull_meV_per_atom": 14, "magnetic_order": "none"}, "run_times": {"this_property": ["The learned potential PET-OMat, first guess at the structure, which DFT may not use (20 atoms): 15 s on 4 vCPUs (AMD EPYC).", "The learned potential PET-OMat, screening and relaxations of candidate slabs, 4 runs: from 92 s (at most 128 atoms, 1 face) to 20 min (at most 128 atoms, 14 faces) on 16 vCPUs (AMD EPYC), summing to 31 min.", "r²SCAN relaxation in a fixed cell, 6 runs (cell with vacuum): from 19 s (40 atoms, 12 k-points, 5 steps) to 57 s (120 atoms, 6 k-points, 6 steps) on 16 vCPUs (AMD EPYC), summing to 3.2 min.", "r²SCAN single point, 12 runs: from 5 s (20 atoms, 81 k-points) to 44 s (120 atoms, 9 k-points, cell with vacuum) on 16 vCPUs (AMD EPYC), summing to 3.9 min.", "r²SCAN single point (40 atoms, 6 k-points, cell with vacuum): 22 s on 4 vCPUs (AMD EPYC).", "r²SCAN single point with band energies, 3 runs (cell with vacuum): from 51 s (60 atoms, 15 k-points, bands at 29 k-points) to 77 s (120 atoms, 9 k-points, bands at 17 k-points) on 16 vCPUs (AMD EPYC), summing to 3.3 min.", "r²SCAN single point with band energies, 2 runs (20 atoms, bands at 1 k-point): 7 s (24 k-points) and 10 s (45 k-points) on 4 vCPUs (AMD EPYC).", "HSE06 single point with band energies (20 atoms, 24 k-points, bands at 2 k-points): 15 s on 16 vCPUs (AMD EPYC).", "HSE06 single point, 3 runs (cell with vacuum): from 37 s (40 atoms, 6 k-points) to 86 s (80 atoms, 4 k-points) on 16 vCPUs (AMD EPYC), summing to 3.4 min.", "Together these used 12 vCPU-hours.", "These runs were for 3 cuts of its faces together."]}}